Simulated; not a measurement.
{"formula": "MoCr2MnB4", "space_group": "Pmm2", "property": "altermagnetism and spin splitting", "method": {"name": "r²SCAN", "program": "dft", "known_error": "Its classing of a given order agreed with a second analysis for all 137 antiferromagnets in our tests, so it is as sure as the calculated order and structure."}, "notes": ["The remaining notes are on the crystal's structure and ground state.", "r²SCAN puts the magnetic metals Cr, Fe and Co too low in energy beside many of their compounds, so one that has been made can seem unstable, most of all where that element is among its competing phases.", "r²SCAN can give a metal moments that are too large, or that the real one lacks, and can choose the wrong order."], "structure": {"cell": {"a": 2.962, "b": 3.008, "c": 8.006}, "sites": [["Mo", "1a", 0, 0, 0], ["Cr", "1b", 0, 0.5, 0.4976], ["Cr", "1c", 0.5, 0, 0.7027], ["Mn", "1d", 0.5, 0.5, 0.2201], ["B", "1a", 0, 0, 0.2964], ["B", "1b", 0, 0.5, 0.7779], ["B", "1c", 0.5, 0, 0.4227], ["B", "1d", 0.5, 0.5, 0.9048]], "relaxed_in": "r²SCAN", "starting_structure": "a calculated one, made by putting other elements into a structure from the Materials Project or the Crystallography Open Database and relaxing it with the learned potential PET-OMat"}, "values": {"is_altermagnet": false, "largest_spin_moment_within_a_sphere_μB": 2.38}, "ground_state": {"method": "r²SCAN", "program": "dft", "energy_above_hull_meV_per_atom": 35, "magnetic_order": "antiferromagnetic"}, "notes_on_the_results": {"notes": ["In the calculated order, spins are opposed in all of the Cr2–Cr2 pairs at 2.96 Å and in all of the Mn–Mn pairs at 2.96 Å. An element's sites are numbered as they come in the structure. The real crystal's pattern can be another.", "It isn't an altermagnet, since a translation takes one spin's atoms to the other's, which makes the two spins' bands the same at every k-point. None of the orders that were searched is one."]}}